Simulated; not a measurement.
{"formula": "SrCaZnAl", "space_group": "F-43m", "property": "relaxed structure and formation energy", "method": {"name": "r²SCAN", "program": "dft", "known_error": "On alloys and other crystals with few anions or none in our tests, it missed measured formation enthalpies by 0.05 eV per atom and volumes by 1.5% on average. Its competing phases and elements may have used any of our builds. Put on one zero, their energies agreed within 0.13 meV per atom in nine of ten, but about one magnetic run in fifty ended in another state."}, "notes": ["A learned potential took the relaxation's first steps, and DFT finished it. No distortion of lower symmetry was looked for, except any that an order of spins or orbitals brings, so the crystal may be unstable against one.", "The hull is built from a list of measured and predicted phases of these elements, in the same method. Most of those were relaxed by a learned potential and then loosely by DFT, which in a few left the potential's cell as it was.", "The states at the Fermi level are averaged over about 0.1 eV.", "The formation energy is relative to fcc Sr (ferromagnetic in r²SCAN, unlike the real metal; the moments lower that metal by about 8 meV per Sr atom), fcc Ca, hcp Zn and fcc Al.", "Our list of phases has no other structure of this formula, so none was compared."], "values": {"formation_energy_eV_per_atom": -0.167, "energy_above_hull_meV_per_atom": 103, "cohesive_energy_eV_per_atom": 2.4, "band_gap_eV": 0.0, "states_at_fermi_level_per_eV_per_atom": 0.61, "unenhanced_sommerfeld_coefficient_mJ_per_K2_per_mol_of_atoms": 1.44, "density_g_per_cm3": 3.28, "volume_Å3_per_atom": 27.81, "magnetic_order": "none", "dimensions_of_bonding": 3, "is_polar": false, "nearest_neighbours_Å": {"Ca–Zn": 3.31, "Sr–Al": 3.31, "Sr–Zn": 3.31}, "neighbours": {"Sr": "4 Zn at 3.31 Å, 4 Al at 3.31 Å and 6 Ca at 3.82 Å", "Ca": "4 Zn at 3.31 Å, 4 Al at 3.31 Å and 6 Sr at 3.82 Å", "Zn": "4 Ca at 3.31 Å and 4 Sr at 3.31 Å", "Al": "4 Sr at 3.31 Å and 4 Ca at 3.31 Å"}, "shortest_distances_of_other_pairs_Å": {"Zn–Al": 3.82}, "lowest_mixture_of_other_formulas": [{"formula": "Ca2Zn2Al", "space_group": "Immm", "share_of_atoms": 0.625, "formation_energy_eV_per_atom": -0.328, "structure_is_by_analogy": true}, {"formula": "Sr8Al7", "space_group": "P2_13", "share_of_atoms": 0.268, "formation_energy_eV_per_atom": -0.244, "structure_is_from": "the Materials Project"}, {"formula": "Sr", "share_of_atoms": 0.107}], "energy_above_that_mixture_meV_per_atom": 103}, "structure": {"cell": {"a": 7.634}, "sites": [["Sr", "4a", 0, 0, 0], ["Ca", "4b", 0.5, 0.5, 0.5], ["Zn", "4c", 0.25, 0.25, 0.25], ["Al", "4d", 0.75, 0.75, 0.75]], "relaxed_in": "r²SCAN", "before_relaxation": {"source": "a calculated one from the Alexandria database", "space_group": "F-43m", "cell": {"a": 7.656}, "sites": [["Sr", "4a", 0, 0, 0], ["Ca", "4b", 0.5, 0.5, 0.5], ["Zn", "4c", 0.25, 0.25, 0.25], ["Al", "4d", 0.75, 0.75, 0.75]]}}, "notes_on_the_results": {"notes": ["No lower state came from starting with parallel or opposed spins."]}, "run_times": {"relaxation_and_ground_state": ["The learned potential PET-MAD, first guess at the structure, which DFT may not use (4 atoms): 14 s on 4 vCPUs (AMD EPYC).", "r²SCAN single point, 8 runs: from 6 s (4 atoms, 432 k-points, light settings) to 19 s (8 atoms, 256 k-points, spin-polarised, light settings) on 4 vCPUs (Intel Xeon), summing to 94 s.", "r²SCAN relaxation, 2 runs (4 atoms): 15 s (7×7×7 k-mesh, 3 steps) and 21 s (2,000 k-points, 4 steps) on 4 vCPUs (Intel Xeon).", "r²SCAN single point with band energies (4 atoms, 432 k-points, bands at 72 k-points): 13 s on 4 vCPUs (Intel Xeon).", "Together these used 10 vCPU-minutes."]}}